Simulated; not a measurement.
{"formula": "SrLa14Mg", "space_group": "P4/mmm", "property": "Bader charges", "method": {"name": "r²SCAN, with Bader's analysis of the density", "program": "our DFT code", "known_error": "In our tests on over 100 crystals, our DFT code's and VASP's mean charges of an element differed by 0.01 e in the median, and by about 0.3 e at most, in perchlorates, where our DFT code's match a calculation with all the electrons."}, "notes": ["Sites are numbered by element in the order of the structure's list, and are given only where an element's atoms differ by 0.05 e or more.", "A Bader charge is not an oxidation state: in a salt it's usually smaller, and in an alloy it also counts how the atoms share the space.", "Our own script averages the atoms' charges, and gives any maximum of the density on a bond between two like atoms of a non-metal or metalloid to those atoms.", "Electrons between the atoms, as in an electride, count as an atom's unless the density has a maximum there."], "caution": "The crystal's structure or ground state is in some doubt; see the notes after the results.", "values": {"mean_charges_e": {"Sr": 0.84, "La": -0.02, "Mg": -0.55}, "charges_of_unlike_sites_e": {"La1": -0.01, "La2": -0.07, "La3": 0.04, "La4": -0.08, "La5": -0.02}, "mean_basin_volumes_Å3": {"Sr": 25.5, "La": 38.1, "Mg": 31.3}}, "structure": {"cell": {"a": 7.515, "c": 10.444}, "sites": [["Sr", "1a", 0, 0, 0], ["La", "1b", 0, 0, 0.5], ["La", "1d", 0.5, 0.5, 0.5], ["La", "2e", 0, 0.5, 0.5], ["La", "2f", 0, 0.5, 0], ["La", "8r", 0.2633, 0.2633, 0.2528], ["Mg", "1c", 0.5, 0.5, 0]], "relaxed_in": "r²SCAN", "starting_structure": "a calculated one from the Alexandria database"}, "ground_state": {"method": "r²SCAN", "program": "our DFT code", "energy_above_hull_meV_per_atom": 58, "magnetic_order": "ferromagnetic", "kind_of_order_is_decided_in_this_method": false}, "notes_on_the_results": {"notes": ["The remaining notes are on the crystal's structure and ground state.", "The magnetic order is undecided, since the lowest states are too close to rank with confidence. DFT often gives a metal weak moments that the real one lacks, so this one's may not be real."]}, "run_times": {"this_property": ["Our DFT code, r²SCAN single point with Bader charges (16 atoms, 392 k-points, spin-polarised): 1.8 min on 16 vCPUs (AMD EPYC)."]}}